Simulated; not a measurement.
{"formula": "K3Cd2SbO6", "space_group": "C2/m", "property": "point defect", "of": {"defect": "Sb vacancy"}, "method": {"name": "HSE06 supercell at one k-point, with the atoms held where r²SCAN left them after a search in PBEsol, and corrected for its size", "program": "VASP 6.6.1, with our DFT code for the band gap and the permittivities, and pydefect 0.10.1 for the correction"}, "notes": ["Charges from +3 to −5 were calculated, in a supercell of 60 atoms whose images lie 9.8 Å apart. There, at one mean-value k-point, away from Γ, VASP relaxed 77 defect structures with PBEsol, and then, with r²SCAN, the best at each charge that the defect held. A relaxation stops, often at its first step in the second functional, once it is predicted to gain under 4 meV more in the first or 8 meV in the second, and that gain is counted. One that runs out of steps may have up to 50 meV left. The size correction (after Kumagai and Oba) uses a static permittivity of 7.8 to 11.8 by axis.", "Only the nearest neighbours are listed, so longer bonds may be left out.", "The remaining notes are on the crystal's structure and ground state.", "The gap of an oxide of Zn, Cd, In or tetravalent Sn in r²SCAN is often half the real one."], "caution": "Some of these results are doubtful; see the notes after them.", "values": {"host_band_gap_eV": 3.33, "stable_charges": null, "transition_levels": [{"charges": "+3/+2", "above_valence_band_eV": null, "below_conduction_band_eV": null}, {"charges": "+2/0", "above_valence_band_eV": null, "below_conduction_band_eV": null}, {"charges": "0/-1", "above_valence_band_eV": null, "below_conduction_band_eV": null}, {"charges": "-1/-2", "above_valence_band_eV": null, "below_conduction_band_eV": null}, {"charges": "-2/-4", "above_valence_band_eV": null, "below_conduction_band_eV": null}, {"charges": "-4/-5", "above_valence_band_eV": 3.0, "below_conduction_band_eV": 0.33}]}, "structure": {"cell": {"a": 5.797, "b": 10.029, "c": 6.353, "beta": 107.64}, "sites": [["K", "2a", 0, 0, 0], ["K", "4g", 0, 0.324, 0], ["Cd", "4h", 0, 0.1659, 0.5], ["Sb", "2d", 0, 0.5, 0.5], ["O", "4i", 0.2735, 0, 0.6895], ["O", "8j", 0.2084, 0.3542, 0.6859]], "relaxed_in": "r²SCAN", "starting_structure": "a calculated one from the Alexandria database"}, "ground_state": {"method": "r²SCAN", "program": "our DFT code", "energy_above_hull_meV_per_atom": 0, "magnetic_order": "none"}, "notes_on_the_results": {"notes": ["VASP then ran HSE06 on eight of the defect's structures and on the perfect cell, with the atoms held. Those are the states that were stable in r²SCAN or might become so, and the hybrid hasn't tested any other charge. The valence-band top is the perfect cell's highest level, moved by r²SCAN's step from its k-point to the true top, and the gap of 3.3 eV is HSE06's by our DFT code. These values leave out spin–orbit coupling, which hardly changes the ground state's gap.", "As the Fermi level rises through the gap, the defect's charge seems to go from +3 to +2, then 0, then −1, then −2, then −4, then −5. (+3/+2) isn't settled, and came out 0.71 eV above the valence-band top and 2.61 eV below the conduction-band bottom. (+2/0) isn't settled: at a charge of +1, a further electron may well be held like the one before it, but this method can't show by how much. Whatever that state's energy, the charges +2 and 0 cross 0.76 eV above the valence-band top and 2.57 eV below the conduction-band bottom. The charge of 0 may not be stable at all, since the state at a charge of +1 may lie lower. (0/−1) isn't settled, and came out 1.54 eV above the valence-band top and 1.79 eV below the conduction-band bottom. (−1/−2) isn't settled, and came out 2.38 eV above the valence-band top and 0.94 eV below the conduction-band bottom. (−2/−4) isn't settled: at a charge of −3, a further hole may well be held like the one before it, but this method can't show by how much. Whatever that state's energy, the charges −2 and −4 cross 2.60 eV above the valence-band top and 0.73 eV below the conduction-band bottom. The charge of −2 may not be stable at all, since the state at a charge of −3 may lie lower. (−4/−5) lies 3.00 eV above the valence-band top and 0.33 eV below the conduction-band bottom.", "Counting from the valence-band top, the study from r²SCAN's energies, in the same gap, has (+3/0) unsettled at 0.65 eV; (0/−1) at 1.76 eV; (−1/−2) at 2.18 eV; (−2/−4) unsettled at 2.38 eV. That study's energy at a charge of −4 isn't plain r²SCAN's, whose self-interaction tends to spread a carrier. The trapped hole's energy is taken from its orbital, as calculated in the same structure without that carrier. Not all of that study's levels are settled.", "At a charge of −5, its 6 nearest O (at first 2.03 Å away) move about 0.55 Å outwards. At a charge of −4, with one unpaired electron and 75% of the atoms' spin on one O, its 6 nearest O (at first 2.03 Å away) move about 0.5 Å outwards. At a charge of −2, with one unpaired electron and 75% of the atoms' spin on two O, one O atom nearby moves 1.7 Å, and then has 1 O at 1.41 Å. At a charge of −1, one O atom nearby moves 1.9 Å, into the empty site, and then has 2 O at 1.46 to 1.50 Å. At a charge of 0, with one unpaired electron and 75% of the atoms' spin on two O, one O atom nearby moves 2.5 Å, into the empty site, and then has 2 O at 1.40 to 1.43 Å.", "At a charge of +2, HSE06 leaves a force of 1.8 eV/Å, net of any in the perfect cell, on an atom, so that state might gain up to some tenths of an eV by relaxing. With self-interaction taken out, the study in r²SCAN traps a hole 3.39 eV from the valence-band top, at a charge of −4. Methods can differ by half an eV or more on such a carrier, even on one structure.", "At a charge of −3 or above, the vacancy's holes can bond the anions around it in many ways. So further starting structures brought those anions together, or moved one towards the empty site. The most promising new structures, if any, were also relaxed in r²SCAN, and count where it finds them clearly lower. A still lower one isn't ruled out. At a charge of −5 the correction for the cell's size is 6.5 eV. It takes the charge as a point, and hasn't been tested here at so high a charge, so what rests on that state is less sure than usual.", "The study in r²SCAN has these doubts, which the hybrid hasn't tested. With the Fermi level at the conduction-band bottom, Cd on Sb's site and a distant vacancy of Cd together cost 3.6 eV less, so there this vacancy may turn into such a pair.", "HSE06 often makes so wide a gap too narrow, by a few tenths of an eV or, in the widest, by over 2 eV, so levels may lie further from one edge or both than is given, and one just inside the true gap may be missed."], "on_the_method": {"known_error": "This sort of defect wasn't checked systematically, but donors' levels deeper than 0.1 eV were 0.3 eV from measured ones on average, and anion vacancies' 0.5 eV."}}, "run_times": {"this_property": ["Our DFT code, r²SCAN single point (12 atoms, 60 k-points): 20 s on 4 vCPUs (Intel Xeon Platinum 8259CL).", "Our DFT code, HSE06 single point with band energies (12 atoms, 63 k-points, bands at 4 k-points): 2.4 min on 16 vCPUs (Intel Xeon).", "Our DFT code, r²SCAN single point with band energies (12 atoms, 5×5×5 k-mesh, bands at 4 k-points): 20 s on 4 vCPUs (Intel Xeon).", "Our DFT code, r²SCAN DFPT Γ-point phonons, permittivity and Born charges with their ground state (12 atoms, 100 k-points, further k-points of its own for the field's response): 39 s on 16 vCPUs (Intel Xeon).", "pydefect, finite-size charge corrections, 99 runs: 1 to 4 s each on 4 vCPUs, summing to 3.7 min.", "Its runs, timed or not, include those on the perfect crystal, and the semilocal search for the defect's structures."]}}